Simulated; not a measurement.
{"formula": "Rb3Y2UTe6", "space_group": "C2/m", "property": "effective masses", "method": {"name": "r²SCAN+rVV10 without spin–orbit coupling or phonons, as the bare bands' conductivity masses, averaged over each edge's carriers at 300 K", "program": "The DFT code and BoltzTraP2 26.3.1", "known_error": "We have no test on magnets or on bands as narrow as its holes', whose masses depend strongly on the functional, and whose real carriers often hop as small polarons."}, "notes": ["A carrier's mass is the harmonic mean over directions.", "The distance to the next band is the least at one k-point, among the states within 0.1 eV of the edge.", "A density-of-states mass is that of one band with both spins which would hold as many carriers.", "The moments are held in their order, which a real crystal may have lost at 300 K. Another order, even of nearly the same energy, can halve or double a heavy mass.", "Values are capped at 50 mₑ. A heavier mass is only rough, and the interpolation's noise can make it far too light.", "In reality an actinide's 5f bands are much changed by spin–orbit coupling and by correlation, which are left out, so the figures for any edge that is made of them are only a rough guide.", "Coordinates of k are in the reciprocal axes of the conventional cell.", "The remaining notes are on the crystal's structure and ground state.", "A partly filled 5f shell has several states in r²SCAN, and a calculation can end in one that is up to 0.1 eV per atom above the lowest, with another gap and another ranking of the magnetic orders.", "The ground state's moments on uranium are the spins alone, without the orbital moments that spin–orbit coupling brings. The real moments on uranium, and their order, may be quite different, or they may vanish.", "The ground state's two gaps alone don't show whether spin–orbit coupling has inverted the bands.", "With spin–orbit coupling a gap in r²SCAN+rVV10 is usually too narrow, unless the bands are inverted, so it needn't be nearer the real one than the gap without.", "r²SCAN+rVV10 can choose the wrong magnetic order, or give one to a crystal that really has none."], "caution": "Some of these results are doubtful; see the notes after them.", "structure": {"cell": {"a": 7.857, "b": 13.607, "c": 8.835, "beta": 107.25}, "sites": [["Rb", "2a", 0, 0, 0], ["Rb", "4g", 0, 0.3355, 0], ["Y", "4h", 0, 0.1669, 0.5], ["U", "2d", 0, 0.5, 0.5], ["Te", "4i", 0.2272, 0, 0.7033], ["Te", "8j", 0.2384, 0.3298, 0.7042]], "relaxed_in": "r²SCAN+rVV10", "starting_structure": "a calculated one from the Alexandria database"}, "values": {"electron_mass_mₑ": 0.48, "electron_masses_by_direction_mₑ": {"along a": 0.41, "along b": 0.41, "normal to the ab plane": 0.72}, "electron_density_of_states_mass_mₑ": 0.82, "effective_density_of_conduction_states_at_300_K_per_cm3": 1.9e+19, "conduction_bottom_at": "zone-boundary point k = (0, 1, 0)", "distance_to_the_next_conduction_band_of_its_spin_eV": 0.26, "distance_to_the_conduction_bottom_of_the_other_spin_eV": 0.15, "hole_mass_mₑ": 9.2, "hole_masses_by_direction_mₑ": {"along b": 6.2, "along a": 6.2, "normal to the ab plane": "over 50"}, "hole_density_of_states_mass_mₑ": 6.6, "effective_density_of_valence_states_at_300_K_per_cm3": 4.3e+20, "valence_top_at": "near k = (0.65, 0, −0.55)", "distance_to_the_next_valence_band_of_its_spin_eV": 0.0, "distance_to_the_valence_top_of_the_other_spin_eV": 1.28}, "ground_state": {"method": "r²SCAN+rVV10", "program": "dft", "energy_above_hull_meV_per_atom": 2, "magnetic_order": "ferromagnetic", "kind_of_order_is_decided_in_this_method": false}, "notes_on_the_results": {"notes": ["Spin–orbit coupling, which is left out, takes much of r²SCAN+rVV10's gap, so the real masses may be far from these, and even several times lighter.", "Holes, whose edge lies at a point near k = (0.65, 0, −0.55): 6.21 mₑ along b, 6.21 along a and 250 normal to the ab plane, with a harmonic mean of 9.20. Their density-of-states mass, that of one band with both spins which would hold as many carriers as all their valleys do, is 6.61 mₑ. At the edge's own wavevector, the next band of its spin lies 0.08 eV lower. Among the states within 0.1 eV of the edge, that vertical distance falls to zero. The other spin's edge lies about 1.28 eV lower.", "The gap of these bands, 0.42 eV, is well under HSE06's, 1.38, so their edges may be other states than the real ones, or have other shapes.", "The remaining notes are on the crystal's structure and ground state.", "The magnetic order is undecided, since the lowest states are too close to rank with confidence. The spins lie 7.9 Å or more apart and hardly couple, so they would be paramagnetic at all but the lowest temperatures.", "The gap depends on the order: in r²SCAN+rVV10 and on the same k-points, another state, with opposed spins and no net moment, has a gap that is 0.09 eV wider.", "In r²SCAN+rVV10, a gap as narrow as this crystal's is often half the real one, or less."]}, "run_times": {"this_property": ["r²SCAN+rVV10 single point with band energies, 7 runs (12 atoms, 128 k-points, spin-polarised): from 76 s (bands at 1 k-point) to 5.1 min (bands at 320 k-points) on 16 vCPUs, summing to 22 min.", "BoltzTraP2, band interpolation and Boltzmann transport (12 atoms, 9 bands, 763 irreducible k-points): 28 s on 4 vCPUs (AMD EPYC).", "Together these used 6.0 vCPU-hours."]}}